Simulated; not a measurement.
{"formula": "Zr3RhIr2", "space_group": "Immm", "property": "electric field gradients and quadrupole couplings", "method": {"name": "r²SCAN", "program": "dft", "known_error": "These runs use's own PAW data, which differ from the ground state's."}, "notes": ["The gradients are for atoms at rest. Vzz is the tensor's principal value of largest size. A coupling is the size of eQVzz/h, for the isotope's tabulated quadrupole moment Q (Stone, IAEA, INDC(NDS)-0833, 2021). A site's number counts its element's sites in the structure's order.", "Spin–orbit coupling is left out, which can move the gradients at and beside Ir. In our tests it moved some heavy elements' by next to nothing, and Bi's in Bi₂Se₃ by over half."], "caution": "Some of these results are doubtful; see the notes after them.", "values": {"sites": {"Zr1": {"Vzz_1e21_V_per_m2": -5.2, "asymmetry": 0.76, "isotope": "91Zr", "quadrupole_coupling_size_MHz": 22.1, "highest_NQR_line_MHz": 6.09}, "Zr2": {"Vzz_1e21_V_per_m2": -1.8, "asymmetry": 0.14, "isotope": "91Zr", "quadrupole_coupling_size_MHz": 7.64, "highest_NQR_line_MHz": 2.28}, "Rh": {"Vzz_1e21_V_per_m2": -10.8, "asymmetry": 0.06}, "Ir": {"Vzz_1e21_V_per_m2": 22.1, "asymmetry": 0.04, "Vzz_axis": "along a", "isotope": "191Ir", "quadrupole_coupling_size_MHz": 436, "highest_NQR_line_MHz": 218}}}, "structure": {"cell": {"a": 3.335, "b": 4.318, "c": 15.23}, "sites": [["Zr", "2a", 0, 0, 0], ["Zr", "4j", 0.5, 0, 0.3228], ["Rh", "2c", 0.5, 0.5, 0], ["Ir", "4j", 0.5, 0, 0.1433]], "relaxed_in": "r²SCAN", "starting_structure": "a guess, made by putting other elements into another crystal's structure, and relaxing or resizing it with learned potentials"}, "ground_state": {"method": "r²SCAN", "program": "dft", "energy_above_hull_meV_per_atom": 0, "magnetic_order": "none"}, "notes_on_the_results": {"notes": ["By Löwdin's projections in the DFT code, Ir's d orbitals hold 8.04 electrons, and dxy + dx²−y² − (dxz + dyz)/2 − dz² is −0.01, with z along the axis of Vzz. These counts move charge from anions to cations, so they compare only between sites with like neighbours, and to about 0.03 electron. A positive imbalance makes Vzz more positive, but uneven p orbitals, which aren't counted, often outweigh it.", "The gradient at Ir is less sure than the known error says.", "At Zr1, Zr2 and Rh, a coarser mesh of k-points may change the gradient by up to a quarter, or by 0.04 × 10²¹ V/m² where it is small."]}, "run_times": {"this_property": ["r²SCAN single point with electric field gradients (6 atoms, 3,840 k-points): 88 s on 4 vCPUs (Intel Xeon).", "r²SCAN single point with electric field gradients on a coarser k-mesh as a check (6 atoms, 1,875 k-points): 96 s on 4 vCPUs (Intel Xeon).", "r²SCAN single point (6 atoms, 972 k-points): 28 s on 4 vCPUs (AMD EPYC).", "Together these used 14 vCPU-minutes."]}}